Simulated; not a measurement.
{"formula": "La4SnPTe2", "space_group": "P2/m", "property": "plasma frequency and Fermi velocity", "method": {"name": "r²SCAN+rVV10", "program": "The DFT code and BoltzTraP2 26.3.1", "known_error": "In our tests on 28 metals, its plasma frequencies missed the measured ones by 13% in the median and were mostly too high, most of all in the magnets Fe and FeSn, at 1.7 and 2.6 times the measured."}, "notes": ["BoltzTraP2 interpolated the bands from 562 irreducible k-points. The sums over the Fermi surface are at 300 K, without spin–orbit coupling. The plasma frequency is Drude's, unscreened. All electrons are taken to have one mean free path λ, which isn't calculated. Correlations that make electrons heavier are left out."], "structure": {"cell": {"a": 7.793, "b": 4.503, "c": 7.912, "beta": 109.15}, "sites": [["La", "2m", 0.2675, 0, 0.7755], ["La", "2n", 0.2535, 0.5, 0.2328], ["Sn", "1a", 0, 0, 0], ["P", "1e", 0.5, 0.5, 0], ["Te", "1f", 0, 0.5, 0.5], ["Te", "1g", 0.5, 0, 0.5]], "relaxed_in": "r²SCAN+rVV10", "starting_structure": "a calculated one from the Alexandria database"}, "values": {"plasma_frequency_eV": 2.99, "rms_fermi_velocity_1e5_m_per_s": 5.94, "resistivity_times_mean_free_path_1e-16_ohm_m2": 32.8, "lowest_plasma_frequency_eV": 2.84, "highest_plasma_frequency_eV": 3.07, "resistivity_times_mean_free_path_along_best_axis_1e-16_ohm_m2": 31.0, "resistivity_times_mean_free_path_along_worst_axis_1e-16_ohm_m2": 34.8}, "ground_state": {"method": "r²SCAN+rVV10", "program": "dft", "energy_above_hull_meV_per_atom": 27, "magnetic_order": "none"}, "notes_on_the_results": {"notes": ["The plasma frequency is 3.07 eV along b, 3.04 at 18° from a and 2.84 at 18° from the normal to the ab plane, with a root mean square of 2.99. On their own k-mesh, these sums have 0.32 states per eV and atom at the Fermi level.", "The resistivity times λ is 31.0 × 10⁻¹⁶ Ω m² along b, 32.8 at 8° from a and 34.8 at 8° from the normal to the ab plane, with a harmonic mean of 32.8."]}, "run_times": {"this_property": ["r²SCAN+rVV10 single point with band energies, 5 runs (8 atoms, 168 k-points): from 8 s (bands at 78 k-points) to 22 s (bands at 562 k-points) on 16 vCPUs (AMD EPYC), summing to 82 s.", "BoltzTraP2, band interpolation and Boltzmann transport, 3 runs (8 atoms, 3 bands): from 2 s (241 irreducible k-points) to 3 s (562 irreducible k-points) on 4 vCPUs (Intel Xeon), summing to 8 s.", "Together these used 22 vCPU-minutes."]}}